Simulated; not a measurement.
{"formula": "Ba12MgIn7", "space_group": "R-3", "property": "electric field gradients and quadrupole couplings", "method": {"name": "r²SCAN", "program": "dft", "known_error": "In our tests on 74 crystals, none a known magnet or with a U, 83 quadrupole couplings lay typically 10% from the measured ones, but small ones can be far off, and in four salts with nearly degenerate d orbitals Fe's Mössbauer splittings were mostly 1.6 to 3 times too large."}, "notes": ["Spin–orbit coupling is left out, which can move the gradients at and beside In. In our tests it moved some heavy elements' by next to nothing, and Bi's in Bi₂Se₃ by over half.", "The gradients are those of the magnetic state, whose order, uneven filling of the orbitals or slight distortion can give a site a gradient or an asymmetry that the structure's symmetry forbids. An NQR line leaves out the hyperfine field of that order, which would split it."], "caution": "Some of these results are doubtful; see the notes after them.", "values": {"sites": null}, "structure": {"cell": {"a": 17.488, "c": 10.899}, "sites": [["Ba", "18f", 0.0301, 0.4394, 0.3098], ["Ba", "18f", 0.0398, 0.1701, 0.271], ["Mg", "3a", 0, 0, 0], ["In", "3b", 0, 0, 0.5], ["In", "18f", 0.0455, 0.1857, 0.938]], "relaxed_in": "r²SCAN", "starting_structure": "a calculated one from the Alexandria database"}, "ground_state": {"method": "r²SCAN", "program": "dft", "energy_above_hull_meV_per_atom": 86, "magnetic_order": "ferromagnetic"}, "notes_on_the_results": {"notes": ["The gradients are for atoms at rest. Vzz is the tensor's principal value of largest size, in 10²¹ V/m², and η its asymmetry. C_Q is the size of eQVzz/h, for ¹¹⁵In, which has spin 9/2 and Q = +772 mb (Stone, IAEA, INDC(NDS)-0833, 2021). A site's number counts its element's sites in the structure's order. None is given as a value, since a gradient at In didn't settle.", "The gradient at In1 didn't settle, since its Vzz of about +2.59 changes by 2.11 on a coarser mesh of k-points.", "At In2, Vzz = −5.10 at 87° to its shortest bond (to Mg) and η = 0.09, so ¹¹⁵In has C_Q = 95.2 MHz and its highest NQR line at 15.9 MHz. A coarser mesh of k-points changes it by 9%.", "By Löwdin's projections, In2's p orbital along the axis of Vzz holds 0.87 electrons, and the two across it 0.78 each on average. These counts move charge from anions to cations, so they compare only between sites with like neighbours, and to about 0.03 electron. In our tests an imbalance of under 0.2 electron followed the gradient poorly.", "Vzz at other sites: Ba1 −5.72 (with η = 0.81, so of unsure sign), Ba2 −6.77 (with η = 0.95, so of unsure sign), Mg +1.38.", "At another element's site that isn't called unsure, a coarser mesh of k-points may change the gradient by up to a quarter, or by 0.04 × 10²¹ V/m² where it is small.", "The remaining notes are on the crystal's structure and ground state.", "DFT often gives a metal weak moments that the real one lacks, so this one's may not be real."]}, "run_times": {"this_property": ["r²SCAN single point with electric field gradients (20 atoms, 6×6×6 k-mesh, spin-polarised): 15 min on 32 vCPUs (Intel Xeon).", "r²SCAN single point with electric field gradients (20 atoms, 5×5×5 k-mesh, spin-polarised): 4.4 min on 16 vCPUs (Intel Xeon).", "r²SCAN single point (20 atoms, 128 k-points, spin-polarised): 20 min on 16 vCPUs (Intel Xeon).", "Together these used 14 vCPU-hours."]}}